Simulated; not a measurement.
{"formula": "EuMg2H6", "space_group": "P4/mmm", "property": "band gap", "method": {"name": "HSE06, without phonons or spin–orbit coupling", "program": "our DFT code", "known_error": "In our tests on three rock-salt chalcogenides of divalent europium, HSE06's gap was 1 to 1.5 eV narrower than the measured one, and we have no test on its other compounds."}, "notes": ["With divalent europium this gap depends on the code: VASP's is usually about 0.3 eV narrower than our DFT code's.", "HSE06 with spin–orbit coupling isn't set up here for magnets.", "The remaining notes are on the crystal's structure and ground state.", "r²SCAN can make the volume of a compound of divalent Eu 5% too small.", "r²SCAN can choose the wrong magnetic order in a metal."], "caution": "The crystal's structure or ground state is in some doubt; see the notes after the results.", "structure": {"cell": {"a": 3.725, "c": 7.962}, "sites": [["Eu", "1a", 0, 0, 0], ["Mg", "2h", 0.5, 0.5, 0.2738], ["H", "1c", 0.5, 0.5, 0], ["H", "1d", 0.5, 0.5, 0.5], ["H", "4i", 0, 0.5, 0.208]], "relaxed_in": "r²SCAN", "starting_structure": "a calculated one from the Materials Project"}, "values": {"band_gap_eV": 1.53, "gap_type": "direct", "valence_top_at": "X", "conduction_bottom_at": "X", "least_direct_gap_eV": 1.53, "band_gap_with_spin_orbit_eV": null}, "ground_state": {"method": "r²SCAN", "program": "our DFT code", "energy_above_hull_meV_per_atom": 0, "band_gap_eV": 0.0, "magnetic_order": "ferromagnetic", "kind_of_order_is_decided_in_this_method": false}, "notes_on_the_results": {"notes": ["Both edges belong to the majority spin.", "The structure was relaxed as a metal's, since r²SCAN leaves it no gap.", "The remaining notes are on the crystal's structure and ground state.", "The magnetic order is undecided, since the lowest states are too close to rank with confidence.", "The gap depends on the order: in r²SCAN and on the same k-points, another state, with opposed spins and no net moment, has a gap of 0.21 eV.", "r²SCAN puts europium's filled 4f states too high, which often closes a gap, and then makes its magnetic order unreliable. In that functional the crystal's electrons nearly fill whole bands, so the real one may well be a semiconductor."]}, "run_times": {"this_property": ["Our DFT code, HSE06 single point (9 atoms, 128 k-points, spin-polarised): 12 s on 16 vCPUs (AMD EPYC)."]}}